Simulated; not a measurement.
{"formula": "Hf2Co2Al", "space_group": "Immm", "property": "plasma frequency and Fermi velocity", "method": {"name": "r²SCAN", "program": "The DFT code and BoltzTraP2 26.3.1", "known_error": "In our tests on 28 metals, its plasma frequencies missed the measured ones by 13% in the median and were mostly too high, most of all in the magnets Fe and FeSn, at 1.7 and 2.6 times the measured."}, "notes": ["BoltzTraP2 interpolated the bands from 476 irreducible k-points. The sums over the Fermi surface are at 300 K, without spin–orbit coupling. The plasma frequency is Drude's, unscreened. All electrons are taken to have one mean free path λ, which isn't calculated. Correlations that make electrons heavier are left out.", "These are the figures of the magnetic order that is given, and can change much with that order.", "The remaining notes are on the crystal's structure and ground state.", "r²SCAN puts the magnetic metals Cr, Fe and Co too low in energy beside many of their compounds, so one that has been made can seem unstable, most of all where that element is among its competing phases."], "caution": "The crystal's structure or ground state is in some doubt; see the notes after the results.", "structure": {"cell": {"a": 4, "b": 5.192, "c": 7.449}, "sites": [["Hf", "4i", 0, 0, 0.2971], ["Co", "4g", 0, 0.2697, 0], ["Al", "2b", 0, 0.5, 0.5]], "relaxed_in": "r²SCAN", "starting_structure": "a calculated one from the Alexandria database"}, "values": {"plasma_frequency_eV": 3.63, "rms_fermi_velocity_1e5_m_per_s": 4.11, "resistivity_times_mean_free_path_1e-16_ohm_m2": 17.3, "lowest_plasma_frequency_eV": 2.56, "highest_plasma_frequency_eV": 4.86, "resistivity_times_mean_free_path_along_best_axis_1e-16_ohm_m2": 10.2, "resistivity_times_mean_free_path_along_worst_axis_1e-16_ohm_m2": 32.9}, "ground_state": {"method": "r²SCAN", "program": "dft", "energy_above_hull_meV_per_atom": 83, "magnetic_order": "antiferromagnetic", "kind_of_order_is_decided_in_this_method": false}, "notes_on_the_results": {"notes": ["The plasma frequency is 4.86 eV along a, 3.08 along c and 2.56 along b, with a root mean square of 3.63. On their own k-mesh, these sums have 0.46 states per eV and atom at the Fermi level.", "The resistivity times λ is 10.2 × 10⁻¹⁶ Ω m² along a, 22.4 along c and 32.9 along b, with a harmonic mean of 17.3.", "The remaining notes are on the crystal's structure and ground state.", "The magnetic order is undecided, since the lowest states are too close to rank with confidence. DFT often gives a metal weak moments that the real one lacks, so this one's may not be real."]}, "run_times": {"this_property": ["r²SCAN single point with band energies, 3 runs (5 atoms, 1,152 k-points, spin-polarised): from 28 s (bands at 188 k-points) to 32 s (bands at 320 k-points) on 16 vCPUs (AMD EPYC), summing to 91 s.", "BoltzTraP2, band interpolation and Boltzmann transport, 2 runs (5 atoms, 8 bands): 6 s (188 irreducible k-points) and 6 s (476 irreducible k-points) on 4 vCPUs (AMD EPYC).", "Together these used 25 vCPU-minutes."]}}